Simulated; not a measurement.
{"material": "amorphous Ta₀.₆Sc₀.₄O₂.₁ on GaN", "family": "amorphous insulators on GaN and silicon carbide", "design": {"channel": "GaN", "host": "Ta", "guest": "Sc", "share": 0.4, "nitrogen": 0}, "what": "one periodic stack of amorphous Ta₀.₆Sc₀.₄O₂.₁ and GaN(0001), with two interfaces", "formula": "Ga120Sc14Ta20H18N120O80", "method": "Quenched from the melt with the learned potential PET-MAD, and partly relaxed in r²SCAN with the channel's inner planes held. The barriers use this stack's line-up, HSE06 edges for the channel, and dielectric-dependent PBE0 edges for the vibrating glass. The channel is two mirrored halves, whose backs are capped with hydrogen and face each other across a gap.", "check_against_measurements": {"summary": "Barriers for holes were compared with 18 photoemission values from three groups, mostly of simple oxides on GaN. A change of insulator within one group's values was 0.63 eV off, against 1.03 eV for predicting no change, but among the metal oxides alone it was hardly better than predicting no change. Barriers for electrons failed the same check (1.6 eV off, no better than no change), and oxynitrides, the interface's own dipole and the other properties are unchecked.", "properties": {"barrier for holes": {"bar": "missed, with an error in a change of 0.63 eV, where 0.5 was allowed and predicting no change gives 1.03", "least_change_taken_as_resolved": "0.65 eV"}}, "failed": {"barrier for electrons": "an error in a change of 1.63 eV, against a bar of 0.50 and 1.60 for predicting no change"}}, "known_limit": "Against 12 measured cases on GaN and SiC, ten of this method's conduction edges were within about 0.8 eV, as often high as low. MgO's was about 3 eV too low, and that of an oxide of Al and Ti 1.5 eV too high. So a change in the barrier for electrons between insulators was no better than predicting none.", "caveats": ["By our own rule, a cell is partly crystallised if its cations' strongest Bragg peak is over half a perfect crystal's. Glassy ones have 0.15 to 0.4 of it, and some lie between.", "The hybrid's gaps of these glasses can miss those of real films by about 2 eV either way. Silica's is 9.9 eV against a measured 8.9 (Afanas'ev and Stesmans, 2000), and MgO's barriers on GaN are 2.3 eV for holes and 0.1 for electrons, against a measured 1.2 and 2.8 (Supardan and colleagues, 2019)."], "against_photoemission": "This very pair wasn't compared. In the check's Ta₂O₅ on GaN, the insulator's conduction edge over the channel's valence edge is 0.78 eV above one group's measured value, and the barrier for holes is 0.44 eV above one group's measured value. This design may miss by another amount.", "quench_ps": 13.8, "partly_crystallised": false, "strongest_bragg_peak_of_the_cations": 0.219, "barriers_ev": {"electrons": 1.77, "holes": 0.962}, "r2scan_gap_at_one_k_point_ev": 2.428, "largest_force_left_ev_angstrom": 0.119, "structure_from_learned_potential": {"lattice_angstrom": [[9.567, 5.524, 0.0], [-9.567, 5.524, 0.0], [0.0, 0.0, 46.074]], "sites_fractional": [["Ga", 0.9922, 0.4997, 0.6113], ["Ga", 0.1577, 0.8337, 0.6111], ["Ga", 0.0033, 0.0082, 0.6059], ["Ga", 0.1615, 0.3399, 0.61], ["Ga", 0.3315, 0.6685, 0.6098], ["Ga", 0.3324, 0.1722, 0.6101], ["Ga", 0.4933, 0.4995, 0.6088], ["Ga", 0.6644, 0.8334, 0.6092], ["Ga", 0.4993, 0.003, 0.6022], ["Ga", 0.6679, 0.3363, 0.6092], ["Ga", 0.829, 0.6709, 0.6071], ["Ga", 0.8225, 0.1579, 0.6089], ["N", 0.1624, 0.6682, 0.5969], ["N", 0.3288, 0.0009, 0.5968], ["N", 0.1705, 0.177, 0.5946], ["N", 0.329, 0.5024, 0.5945], ["N", 0.498, 0.8353, 0.5949], ["N", 0.5006, 0.3359, 0.5955], ["N", 0.6592, 0.6655, 0.5946], ["N", 0.8301, 0.9972, 0.5942], ["N", 0.6638, 0.1696, 0.5935], ["N", 0.8313, 0.5041, 0.5953], ["N", 0.9981, 0.8366, 0.5936], ["N", 0.9894, 0.3299, 0.5964], ["Ga", 0.1658, 0.6667, 0.5538], ["Ga", 0.3306, 0.9999, 0.5526], ["Ga", 0.1679, 0.1691, 0.5525], ["Ga", 0.3327, 0.4999, 0.5527], ["Ga", 0.4997, 0.8318, 0.552], ["Ga", 0.5004, 0.334, 0.553], ["Ga", 0.6654, 0.6662, 0.5525], ["Ga", 0.8326, 0.9993, 0.5522], ["Ga", 0.668, 0.1685, 0.5514], ["Ga", 0.8337, 0.5006, 0.5528], ["Ga", 1.0, 0.8335, 0.5521], ["Ga", 0.999, 0.3331, 0.5534], ["N", 0.0, 0.5, 0.5387], ["N", 0.1667, 0.8333, 0.5387], ["N", 0.0, 0.0, 0.5387], ["N", 0.1667, 0.3333, 0.5387], ["N", 0.3333, 0.6667, 0.5387], ["N", 0.3333, 0.1667, 0.5387], ["N", 0.5, 0.5, 0.5387], ["N", 0.6667, 0.8333, 0.5387], ["N", 0.5, 0.0, 0.5387], ["N", 0.6667, 0.3333, 0.5387], ["N", 0.8333, 0.6667, 0.5387], ["N", 0.8333, 0.1667, 0.5387], ["Ga", 0.0, 0.5, 0.4962], ["Ga", 0.1667, 0.8333, 0.4962], ["Ga", 0.0, 0.0, 0.4962], ["Ga", 0.1667, 0.3333, 0.4962], ["Ga", 0.3333, 0.6667, 0.4962], ["Ga", 0.3333, 0.1667, 0.4962], ["Ga", 0.5, 0.5, 0.4962], ["Ga", 0.6667, 0.8333, 0.4962], ["Ga", 0.5, 0.0, 0.4962], ["Ga", 0.6667, 0.3333, 0.4962], ["Ga", 0.8333, 0.6667, 0.4962], ["Ga", 0.8333, 0.1667, 0.4962], ["N", 0.1667, 0.6667, 0.4823], ["N", 0.3333, 1.0, 0.4823], ["N", 0.1667, 0.1667, 0.4823], ["N", 0.3333, 0.5, 0.4823], ["N", 0.5, 0.8333, 0.4823], ["N", 0.5, 0.3333, 0.4823], ["N", 0.6667, 0.6667, 0.4823], ["N", 0.8333, 1.0, 0.4823], ["N", 0.6667, 0.1667, 0.4823], ["N", 0.8333, 0.5, 0.4823], ["N", 0.0, 0.8333, 0.4823], ["N", 1.0, 0.3333, 0.4823], ["Ga", 0.1667, 0.6667, 0.4399], ["Ga", 0.3333, 1.0, 0.4399], ["Ga", 0.1667, 0.1667, 0.4399], ["Ga", 0.3333, 0.5, 0.4399], ["Ga", 0.5, 0.8333, 0.4399], ["Ga", 0.5, 0.3333, 0.4399], ["Ga", 0.6667, 0.6667, 0.4399], ["Ga", 0.8333, 1.0, 0.4399], ["Ga", 0.6667, 0.1667, 0.4399], ["Ga", 0.8333, 0.5, 0.4399], ["Ga", 0.0, 0.8333, 0.4399], ["Ga", 1.0, 0.3333, 0.4399], ["N", 0.0, 0.5, 0.426], ["N", 0.1667, 0.8333, 0.426], ["N", 0.0, 0.0, 0.426], ["N", 0.1667, 0.3333, 0.426], ["N", 0.3333, 0.6667, 0.426], ["N", 0.3333, 0.1667, 0.426], ["N", 0.5, 0.5, 0.426], ["N", 0.6667, 0.8333, 0.426], ["N", 0.5, 0.0, 0.426], ["N", 0.6667, 0.3333, 0.426], ["N", 0.8333, 0.6667, 0.426], ["N", 0.8333, 0.1667, 0.426], ["Ga", 0.0, 0.5, 0.3835], ["Ga", 0.1667, 0.8333, 0.3835], ["Ga", 0.0, 0.0, 0.3835], ["Ga", 0.1667, 0.3333, 0.3835], ["Ga", 0.3333, 0.6667, 0.3835], ["Ga", 0.3333, 0.1667, 0.3835], ["Ga", 0.5, 0.5, 0.3835], ["Ga", 0.6667, 0.8333, 0.3835], ["Ga", 0.5, 0.0, 0.3835], ["Ga", 0.6667, 0.3333, 0.3835], ["Ga", 0.8333, 0.6667, 0.3835], ["Ga", 0.8333, 0.1667, 0.3835], ["N", 0.1667, 0.6667, 0.3696], ["N", 0.3333, 1.0, 0.3696], ["N", 0.1667, 0.1667, 0.3696], ["N", 0.3333, 0.5, 0.3696], ["N", 0.5, 0.8333, 0.3696], ["N", 0.5, 0.3333, 0.3696], ["N", 0.6667, 0.6667, 0.3696], ["N", 0.8333, 1.0, 0.3696], ["N", 0.6667, 0.1667, 0.3696], ["N", 0.8333, 0.5, 0.3696], ["N", 0.0, 0.8333, 0.3696], ["N", 1.0, 0.3333, 0.3696], ["H", 0.3333, 1.0, 0.3475], ["H", 0.1667, 0.1667, 0.3475], ["H", 0.3333, 0.5, 0.3475], ["H", 0.5, 0.8333, 0.3475], ["H", 0.6667, 0.6667, 0.3475], ["H", 0.6667, 0.1667, 0.3475], ["H", 0.8333, 0.5, 0.3475], ["H", 0.0, 0.8333, 0.3475], ["H", 1.0, 0.3333, 0.3475], ["Ga", 0.0003, 0.4984, 0.0009], ["Ga", 0.1676, 0.8324, 0.9987], ["Ga", 0.9993, 0.0006, 0.0013], ["Ga", 0.1685, 0.3311, 0.9988], ["Ga", 0.3352, 0.6657, 0.9998], ["Ga", 0.3308, 0.1607, 0.0016], ["Ga", 0.5032, 0.4915, 0.9984], ["Ga", 0.6665, 0.8318, 0.0009], ["Ga", 0.5028, 0.0032, 0.9993], ["Ga", 0.6719, 0.3324, 0.0028], ["Ga", 0.8325, 0.6655, 0.0013], ["Ga", 0.8327, 0.1657, 0.0016], ["N", 0.1693, 0.6663, 0.0137], ["N", 0.3331, 0.9948, 0.0137], ["N", 0.1662, 0.1659, 0.0149], ["N", 0.3378, 0.498, 0.0122], ["N", 0.5004, 0.8343, 0.0131], ["N", 0.5, 0.327, 0.0142], ["N", 0.6636, 0.6623, 0.0133], ["N", 0.8325, 0.9983, 0.015], ["N", 0.6671, 0.1635, 0.0158], ["N", 0.8362, 0.5021, 0.0155], ["N", 0.0011, 0.8341, 0.0136], ["N", 0.0026, 0.3328, 0.0133], ["Ga", 0.1674, 0.6672, 0.056], ["Ga", 0.3333, 0.9988, 0.0561], ["Ga", 0.1664, 0.1669, 0.0567], ["Ga", 0.3341, 0.4995, 0.0555], ["Ga", 0.5, 0.834, 0.0559], ["Ga", 0.4998, 0.3327, 0.0565], ["Ga", 0.6659, 0.6657, 0.0561], ["Ga", 0.8334, 0.9998, 0.0568], ["Ga", 0.6664, 0.1656, 0.0572], ["Ga", 0.8342, 0.5005, 0.0571], ["Ga", 0.0008, 0.8338, 0.0562], ["Ga", 0.0007, 0.3334, 0.0561], ["N", 0.0, 0.5, 0.0703], ["N", 0.1667, 0.8333, 0.0703], ["N", 0.0, 0.0, 0.0703], ["N", 0.1667, 0.3333, 0.0703], ["N", 0.3333, 0.6667, 0.0703], ["N", 0.3333, 0.1667, 0.0703], ["N", 0.5, 0.5, 0.0703], ["N", 0.6667, 0.8333, 0.0703], ["N", 0.5, 0.0, 0.0703], ["N", 0.6667, 0.3333, 0.0703], ["N", 0.8333, 0.6667, 0.0703], ["N", 0.8333, 0.1667, 0.0703], ["Ga", 0.0, 0.5, 0.1127], ["Ga", 0.1667, 0.8333, 0.1127], ["Ga", 0.0, 0.0, 0.1127], ["Ga", 0.1667, 0.3333, 0.1127], ["Ga", 0.3333, 0.6667, 0.1127], ["Ga", 0.3333, 0.1667, 0.1127], ["Ga", 0.5, 0.5, 0.1127], ["Ga", 0.6667, 0.8333, 0.1127], ["Ga", 0.5, 0.0, 0.1127], ["Ga", 0.6667, 0.3333, 0.1127], ["Ga", 0.8333, 0.6667, 0.1127], ["Ga", 0.8333, 0.1667, 0.1127], ["N", 0.1667, 0.6667, 0.1266], ["N", 0.3333, 1.0, 0.1266], ["N", 0.1667, 0.1667, 0.1266], ["N", 0.3333, 0.5, 0.1266], ["N", 0.5, 0.8333, 0.1266], ["N", 0.5, 0.3333, 0.1266], ["N", 0.6667, 0.6667, 0.1266], ["N", 0.8333, 1.0, 0.1266], ["N", 0.6667, 0.1667, 0.1266], ["N", 0.8333, 0.5, 0.1266], ["N", 0.0, 0.8333, 0.1266], ["N", 1.0, 0.3333, 0.1266], ["Ga", 0.1667, 0.6667, 0.1691], ["Ga", 0.3333, 1.0, 0.1691], ["Ga", 0.1667, 0.1667, 0.1691], ["Ga", 0.3333, 0.5, 0.1691], ["Ga", 0.5, 0.8333, 0.1691], ["Ga", 0.5, 0.3333, 0.1691], ["Ga", 0.6667, 0.6667, 0.1691], ["Ga", 0.8333, 1.0, 0.1691], ["Ga", 0.6667, 0.1667, 0.1691], ["Ga", 0.8333, 0.5, 0.1691], ["Ga", 0.0, 0.8333, 0.1691], ["Ga", 1.0, 0.3333, 0.1691], ["N", 0.0, 0.5, 0.183], ["N", 0.1667, 0.8333, 0.183], ["N", 0.0, 0.0, 0.183], ["N", 0.1667, 0.3333, 0.183], ["N", 0.3333, 0.6667, 0.183], ["N", 0.3333, 0.1667, 0.183], ["N", 0.5, 0.5, 0.183], ["N", 0.6667, 0.8333, 0.183], ["N", 0.5, 0.0, 0.183], ["N", 0.6667, 0.3333, 0.183], ["N", 0.8333, 0.6667, 0.183], ["N", 0.8333, 0.1667, 0.183], ["Ga", 0.0, 0.5, 0.2255], ["Ga", 0.1667, 0.8333, 0.2255], ["Ga", 0.0, 0.0, 0.2255], ["Ga", 0.1667, 0.3333, 0.2255], ["Ga", 0.3333, 0.6667, 0.2255], ["Ga", 0.3333, 0.1667, 0.2255], ["Ga", 0.5, 0.5, 0.2255], ["Ga", 0.6667, 0.8333, 0.2255], ["Ga", 0.5, 0.0, 0.2255], ["Ga", 0.6667, 0.3333, 0.2255], ["Ga", 0.8333, 0.6667, 0.2255], ["Ga", 0.8333, 0.1667, 0.2255], ["N", 0.1667, 0.6667, 0.2394], ["N", 0.3333, 1.0, 0.2394], ["N", 0.1667, 0.1667, 0.2394], ["N", 0.3333, 0.5, 0.2394], ["N", 0.5, 0.8333, 0.2394], ["N", 0.5, 0.3333, 0.2394], ["N", 0.6667, 0.6667, 0.2394], ["N", 0.8333, 1.0, 0.2394], ["N", 0.6667, 0.1667, 0.2394], ["N", 0.8333, 0.5, 0.2394], ["N", 0.0, 0.8333, 0.2394], ["N", 1.0, 0.3333, 0.2394], ["H", 0.3333, 1.0, 0.2615], ["H", 0.1667, 0.1667, 0.2615], ["H", 0.3333, 0.5, 0.2615], ["H", 0.5, 0.8333, 0.2615], ["H", 0.6667, 0.6667, 0.2615], ["H", 0.6667, 0.1667, 0.2615], ["H", 0.8333, 0.5, 0.2615], ["H", 0.0, 0.8333, 0.2615], ["H", 1.0, 0.3333, 0.2615], ["O", 0.806, 0.1629, 0.6987], ["O", 0.2444, 0.4792, 0.8091], ["O", 0.5459, 0.8426, 0.698], ["O", 0.9835, 0.4933, 0.6511], ["O", 0.7661, 0.4624, 0.8418], ["O", 0.8226, 0.7332, 0.8268], ["Ta", 0.967, 0.8608, 0.6655], ["Ta", 0.5216, 0.4142, 0.9205], ["O", 0.847, 0.9321, 0.6872], ["Ta", 0.7698, 0.1582, 0.7743], ["O", 0.8447, 0.827, 0.7754], ["O", 0.9919, 0.1685, 0.9143], ["Sc", 0.8012, 0.4355, 0.8844], ["O", 0.002, 0.0765, 0.8077], ["O", 0.5338, 0.4503, 0.9598], ["O", 0.8231, 0.9865, 0.8549], ["O", 0.071, 0.2383, 0.8643], ["Sc", 0.0937, 0.2836, 0.8199], ["O", 0.7639, 0.527, 0.7846], ["Ta", 0.9109, 0.7177, 0.7884], ["O", 0.4161, 0.3271, 0.7042], ["O", 0.9865, 0.8008, 0.7035], ["O", 0.1646, 0.3683, 0.6497], ["Sc", 0.4673, 0.2931, 0.7983], ["O", 0.6905, 0.8484, 0.9611], ["Ta", 0.1691, 0.0475, 0.8098], ["O", 0.5266, 0.051, 0.9601], ["O", 0.9902, 0.0257, 0.9608], ["O", 0.6343, 0.8072, 0.649], ["O", 0.5527, 0.0027, 0.8568], ["Sc", 0.0057, 0.2495, 0.7214], ["O", 0.693, 0.0353, 0.9148], ["O", 0.8282, 0.7098, 0.6463], ["O", 0.0097, 0.519, 0.9609], ["O", 0.337, 0.2882, 0.9133], ["O", 0.6026, 0.7157, 0.8569], ["O", 0.181, 0.5006, 0.906], ["O", 0.6929, 0.3995, 0.7038], ["O", 0.7396, 0.0786, 0.644], ["O", 0.1881, 0.0668, 0.7698], ["Ta", 0.5102, 0.0188, 0.8196], ["Sc", 0.5275, 0.267, 0.6757], ["O", 0.3284, 0.8691, 0.7477], ["O", 0.443, 0.7901, 0.9003], ["O", 0.8289, 0.8983, 0.9043], ["Ta", 0.6743, 0.188, 0.9385], ["O", 0.5317, 0.4647, 0.8237], ["Sc", 0.8092, 0.921, 0.8127], ["O", 0.1333, 0.191, 0.7045], ["O", 0.9566, 0.4049, 0.8631], ["O", 0.0961, 0.8409, 0.8061], ["O", 0.3366, 0.5609, 0.6988], ["O", 0.0861, 0.9931, 0.8514], ["Sc", 0.8356, 0.3625, 0.6826], ["Ta", 0.1449, 0.8206, 0.7222], ["O", 0.6536, 0.5139, 0.887], ["Ta", 0.9928, 0.0379, 0.8782], ["Ta", 0.8366, 0.4144, 0.8067], ["O", 0.3761, 0.8407, 0.8082], ["Sc", 0.198, 0.7249, 0.7867], ["O", 0.1197, 0.8465, 0.6497], ["O", 0.6033, 0.0519, 0.7513], ["O", 0.903, 0.2767, 0.8092], ["O", 0.0237, 0.0306, 0.6454], ["O", 0.2209, 0.5986, 0.7584], ["O", 0.816, 0.3415, 0.7651], ["Sc", 0.5836, 0.466, 0.727], ["O", 0.9433, 0.61, 0.9039], ["Ta", 0.1752, 0.1611, 0.9387], ["O", 0.722, 0.3291, 0.9653], ["O", 0.0421, 0.7274, 0.7563], ["O", 0.204, 0.7185, 0.7012], ["O", 0.0091, 0.576, 0.8049], ["O", 0.4738, 0.4966, 0.6495], ["O", 0.8406, 0.6576, 0.9611], ["O", 0.8151, 0.1483, 0.9614], ["O", 0.4835, 0.5693, 0.9153], ["Sc", 0.3822, 0.7218, 0.7286], ["O", 0.8892, 0.1235, 0.7545], ["O", 0.4719, 0.6566, 0.7567], ["O", 0.4268, 0.3992, 0.7645], ["O", 0.3445, 0.6678, 0.6492], ["O", 0.683, 0.3171, 0.6482], ["Ta", 0.5022, 0.6505, 0.6738], ["O", 0.1802, 0.3151, 0.9592], ["Ta", 0.3115, 0.4943, 0.7716], ["Ta", 0.9881, 0.6558, 0.9429], ["O", 0.6305, 0.2221, 0.8059], ["O", 0.0182, 0.4179, 0.7034], ["O", 0.3691, 0.0828, 0.8166], ["O", 0.6084, 0.6206, 0.7013], ["O", 0.2859, 0.1264, 0.9628], ["Ta", 0.6627, 0.5912, 0.8479], ["O", 0.6065, 0.2926, 0.9137], ["O", 0.17, 0.3286, 0.753], ["O", 0.5194, 0.1016, 0.6951], ["O", 0.8549, 0.3165, 0.9129], ["O", 0.2677, 0.2469, 0.8158], ["Ta", 0.8171, 0.9928, 0.938], ["O", 0.3496, 0.6711, 0.9597], ["O", 0.2607, 0.0177, 0.7174], ["O", 0.6761, 0.0021, 0.8038], ["O", 0.3507, 0.197, 0.6498], ["Sc", 0.1632, 0.5422, 0.6736], ["Ta", 0.7193, 0.9862, 0.6798], ["Ta", 0.4558, 0.0616, 0.7329], ["O", 0.4716, 0.2111, 0.7535], ["Sc", 0.2628, 0.2908, 0.6722], ["O", 0.1107, 0.0249, 0.9081], ["Ta", 0.3606, 0.6327, 0.9213], ["Sc", 0.634, 0.8966, 0.8783], ["O", 0.1437, 0.8138, 0.9584], ["Ta", 0.0172, 0.3412, 0.8931], ["Sc", 0.2671, 0.2134, 0.7384]]}, "structure_after_r2scan": {"lattice_angstrom": [[9.567, 5.524, 0.0], [-9.567, 5.524, 0.0], [0.0, 0.0, 46.074]], "sites_fractional": [["Ga", 0.9939, 0.4988, 0.6117], ["Ga", 0.1593, 0.8327, 0.6111], ["Ga", 0.0078, 0.0099, 0.6075], ["Ga", 0.165, 0.3402, 0.6104], ["Ga", 0.3323, 0.6673, 0.6098], ["Ga", 0.3359, 0.1716, 0.6091], ["Ga", 0.4961, 0.5003, 0.6084], ["Ga", 0.6655, 0.8325, 0.6096], ["Ga", 0.5012, 0.0025, 0.6026], ["Ga", 0.6692, 0.3361, 0.6094], ["Ga", 0.8306, 0.6719, 0.6073], ["Ga", 0.8248, 0.1593, 0.6093], ["N", 0.1634, 0.6674, 0.5969], ["N", 0.3302, 0.9992, 0.5963], ["N", 0.1722, 0.1767, 0.5947], ["N", 0.3306, 0.5019, 0.5944], ["N", 0.4993, 0.8346, 0.5949], ["N", 0.5031, 0.3365, 0.595], ["N", 0.662, 0.6669, 0.5943], ["N", 0.8337, 0.9977, 0.5952], ["N", 0.6659, 0.1694, 0.5936], ["N", 0.8333, 0.5048, 0.5956], ["N", 0.0001, 0.8384, 0.5941], ["N", 0.9925, 0.3302, 0.5965], ["Ga", 0.1658, 0.6665, 0.5539], ["Ga", 0.3309, 0.9995, 0.5526], ["Ga", 0.1676, 0.169, 0.5527], ["Ga", 0.3327, 0.4997, 0.5528], ["Ga", 0.4998, 0.8317, 0.5522], ["Ga", 0.5009, 0.3343, 0.5529], ["Ga", 0.6658, 0.6665, 0.5525], ["Ga", 0.8334, 0.9994, 0.5529], ["Ga", 0.6682, 0.1686, 0.5516], ["Ga", 0.834, 0.5008, 0.5531], ["Ga", 0.0001, 0.8341, 0.5524], ["Ga", 0.9994, 0.3332, 0.5537], ["N", 0.0, 0.5, 0.5387], ["N", 0.1667, 0.8333, 0.5387], ["N", 0.0, 0.0, 0.5387], ["N", 0.1667, 0.3333, 0.5387], ["N", 0.3333, 0.6667, 0.5387], ["N", 0.3333, 0.1667, 0.5387], ["N", 0.5, 0.5, 0.5387], ["N", 0.6667, 0.8333, 0.5387], ["N", 0.5, 0.0, 0.5387], ["N", 0.6667, 0.3333, 0.5387], ["N", 0.8333, 0.6667, 0.5387], ["N", 0.8333, 0.1667, 0.5387], ["Ga", 0.0, 0.5, 0.4962], ["Ga", 0.1667, 0.8333, 0.4962], ["Ga", 0.0, 0.0, 0.4962], ["Ga", 0.1667, 0.3333, 0.4962], ["Ga", 0.3333, 0.6667, 0.4962], ["Ga", 0.3333, 0.1667, 0.4962], ["Ga", 0.5, 0.5, 0.4962], ["Ga", 0.6667, 0.8333, 0.4962], ["Ga", 0.5, 0.0, 0.4962], ["Ga", 0.6667, 0.3333, 0.4962], ["Ga", 0.8333, 0.6667, 0.4962], ["Ga", 0.8333, 0.1667, 0.4962], ["N", 0.1667, 0.6667, 0.4823], ["N", 0.3333, 1.0, 0.4823], ["N", 0.1667, 0.1667, 0.4823], ["N", 0.3333, 0.5, 0.4823], ["N", 0.5, 0.8333, 0.4823], ["N", 0.5, 0.3333, 0.4823], ["N", 0.6667, 0.6667, 0.4823], ["N", 0.8333, 1.0, 0.4823], ["N", 0.6667, 0.1667, 0.4823], ["N", 0.8333, 0.5, 0.4823], ["N", 0.0, 0.8333, 0.4823], ["N", 1.0, 0.3333, 0.4823], ["Ga", 0.1667, 0.6667, 0.4399], ["Ga", 0.3333, 1.0, 0.4399], ["Ga", 0.1667, 0.1667, 0.4399], ["Ga", 0.3333, 0.5, 0.4399], ["Ga", 0.5, 0.8333, 0.4399], ["Ga", 0.5, 0.3333, 0.4399], ["Ga", 0.6667, 0.6667, 0.4399], ["Ga", 0.8333, 1.0, 0.4399], ["Ga", 0.6667, 0.1667, 0.4399], ["Ga", 0.8333, 0.5, 0.4399], ["Ga", 0.0, 0.8333, 0.4399], ["Ga", 1.0, 0.3333, 0.4399], ["N", 0.0, 0.5, 0.426], ["N", 0.1667, 0.8333, 0.426], ["N", 0.0, 0.0, 0.426], ["N", 0.1667, 0.3333, 0.426], ["N", 0.3333, 0.6667, 0.426], ["N", 0.3333, 0.1667, 0.426], ["N", 0.5, 0.5, 0.426], ["N", 0.6667, 0.8333, 0.426], ["N", 0.5, 0.0, 0.426], ["N", 0.6667, 0.3333, 0.426], ["N", 0.8333, 0.6667, 0.426], ["N", 0.8333, 0.1667, 0.426], ["Ga", 0.0, 0.5, 0.3835], ["Ga", 0.1667, 0.8333, 0.3835], ["Ga", 0.0, 0.0, 0.3835], ["Ga", 0.1667, 0.3333, 0.3835], ["Ga", 0.3333, 0.6667, 0.3835], ["Ga", 0.3333, 0.1667, 0.3835], ["Ga", 0.5, 0.5, 0.3835], ["Ga", 0.6667, 0.8333, 0.3835], ["Ga", 0.5, 0.0, 0.3835], ["Ga", 0.6667, 0.3333, 0.3835], ["Ga", 0.8333, 0.6667, 0.3835], ["Ga", 0.8333, 0.1667, 0.3835], ["N", 0.1667, 0.6667, 0.3696], ["N", 0.3333, 1.0, 0.3696], ["N", 0.1667, 0.1667, 0.3696], ["N", 0.3333, 0.5, 0.3696], ["N", 0.5, 0.8333, 0.3696], ["N", 0.5, 0.3333, 0.3696], ["N", 0.6667, 0.6667, 0.3696], ["N", 0.8333, 1.0, 0.3696], ["N", 0.6667, 0.1667, 0.3696], ["N", 0.8333, 0.5, 0.3696], ["N", 0.0, 0.8333, 0.3696], ["N", 1.0, 0.3333, 0.3696], ["H", 0.3333, 1.0, 0.3475], ["H", 0.1667, 0.1667, 0.3475], ["H", 0.3333, 0.5, 0.3475], ["H", 0.5, 0.8333, 0.3475], ["H", 0.6667, 0.6667, 0.3475], ["H", 0.6667, 0.1667, 0.3475], ["H", 0.8333, 0.5, 0.3475], ["H", 0.0, 0.8333, 0.3475], ["H", 1.0, 0.3333, 0.3475], ["Ga", 0.0009, 0.4991, 0.0007], ["Ga", 0.1684, 0.8328, 0.9986], ["Ga", 0.9999, 0.0013, 0.0011], ["Ga", 0.1694, 0.3315, 0.9982], ["Ga", 0.3355, 0.6656, 0.9994], ["Ga", 0.3314, 0.1611, 0.0015], ["Ga", 0.5038, 0.4918, 0.9984], ["Ga", 0.6673, 0.832, 0.0006], ["Ga", 0.5032, 0.0035, 0.999], ["Ga", 0.6727, 0.3325, 0.0024], ["Ga", 0.8333, 0.6656, 0.001], ["Ga", 0.8333, 0.1658, 0.0012], ["N", 0.1701, 0.6668, 0.0136], ["N", 0.334, 0.9954, 0.0136], ["N", 0.1669, 0.1664, 0.0148], ["N", 0.3383, 0.498, 0.0122], ["N", 0.501, 0.8344, 0.0128], ["N", 0.5009, 0.3271, 0.0141], ["N", 0.6646, 0.6627, 0.0132], ["N", 0.8332, 0.9987, 0.0148], ["N", 0.668, 0.1637, 0.0156], ["N", 0.8368, 0.5022, 0.0153], ["N", 0.0018, 0.8346, 0.0135], ["N", 0.0033, 0.333, 0.013], ["Ga", 0.1674, 0.6672, 0.0559], ["Ga", 0.3334, 0.9988, 0.0561], ["Ga", 0.1664, 0.167, 0.0565], ["Ga", 0.334, 0.4995, 0.0554], ["Ga", 0.5, 0.834, 0.0557], ["Ga", 0.5, 0.3326, 0.0564], ["Ga", 0.666, 0.6658, 0.056], ["Ga", 0.8334, 1.0, 0.0567], ["Ga", 0.6665, 0.1657, 0.057], ["Ga", 0.8342, 0.5005, 0.0569], ["Ga", 0.0008, 0.8338, 0.056], ["Ga", 0.0008, 0.3334, 0.0559], ["N", 0.0, 0.5, 0.0703], ["N", 0.1667, 0.8333, 0.0703], ["N", 0.0, 0.0, 0.0703], ["N", 0.1667, 0.3333, 0.0703], ["N", 0.3333, 0.6667, 0.0703], ["N", 0.3333, 0.1667, 0.0703], ["N", 0.5, 0.5, 0.0703], ["N", 0.6667, 0.8333, 0.0703], ["N", 0.5, 0.0, 0.0703], ["N", 0.6667, 0.3333, 0.0703], ["N", 0.8333, 0.6667, 0.0703], ["N", 0.8333, 0.1667, 0.0703], ["Ga", 0.0, 0.5, 0.1127], ["Ga", 0.1667, 0.8333, 0.1127], ["Ga", 0.0, 0.0, 0.1127], ["Ga", 0.1667, 0.3333, 0.1127], ["Ga", 0.3333, 0.6667, 0.1127], ["Ga", 0.3333, 0.1667, 0.1127], ["Ga", 0.5, 0.5, 0.1127], ["Ga", 0.6667, 0.8333, 0.1127], ["Ga", 0.5, 0.0, 0.1127], ["Ga", 0.6667, 0.3333, 0.1127], ["Ga", 0.8333, 0.6667, 0.1127], ["Ga", 0.8333, 0.1667, 0.1127], ["N", 0.1667, 0.6667, 0.1266], ["N", 0.3333, 1.0, 0.1266], ["N", 0.1667, 0.1667, 0.1266], ["N", 0.3333, 0.5, 0.1266], ["N", 0.5, 0.8333, 0.1266], ["N", 0.5, 0.3333, 0.1266], ["N", 0.6667, 0.6667, 0.1266], ["N", 0.8333, 1.0, 0.1266], ["N", 0.6667, 0.1667, 0.1266], ["N", 0.8333, 0.5, 0.1266], ["N", 0.0, 0.8333, 0.1266], ["N", 1.0, 0.3333, 0.1266], ["Ga", 0.1667, 0.6667, 0.1691], ["Ga", 0.3333, 1.0, 0.1691], ["Ga", 0.1667, 0.1667, 0.1691], ["Ga", 0.3333, 0.5, 0.1691], ["Ga", 0.5, 0.8333, 0.1691], ["Ga", 0.5, 0.3333, 0.1691], ["Ga", 0.6667, 0.6667, 0.1691], ["Ga", 0.8333, 1.0, 0.1691], ["Ga", 0.6667, 0.1667, 0.1691], ["Ga", 0.8333, 0.5, 0.1691], ["Ga", 0.0, 0.8333, 0.1691], ["Ga", 1.0, 0.3333, 0.1691], ["N", 0.0, 0.5, 0.183], ["N", 0.1667, 0.8333, 0.183], ["N", 0.0, 0.0, 0.183], ["N", 0.1667, 0.3333, 0.183], ["N", 0.3333, 0.6667, 0.183], ["N", 0.3333, 0.1667, 0.183], ["N", 0.5, 0.5, 0.183], ["N", 0.6667, 0.8333, 0.183], ["N", 0.5, 0.0, 0.183], ["N", 0.6667, 0.3333, 0.183], ["N", 0.8333, 0.6667, 0.183], ["N", 0.8333, 0.1667, 0.183], ["Ga", 0.0, 0.5, 0.2255], ["Ga", 0.1667, 0.8333, 0.2255], ["Ga", 0.0, 0.0, 0.2255], ["Ga", 0.1667, 0.3333, 0.2255], ["Ga", 0.3333, 0.6667, 0.2255], ["Ga", 0.3333, 0.1667, 0.2255], ["Ga", 0.5, 0.5, 0.2255], ["Ga", 0.6667, 0.8333, 0.2255], ["Ga", 0.5, 0.0, 0.2255], ["Ga", 0.6667, 0.3333, 0.2255], ["Ga", 0.8333, 0.6667, 0.2255], ["Ga", 0.8333, 0.1667, 0.2255], ["N", 0.1667, 0.6667, 0.2394], ["N", 0.3333, 1.0, 0.2394], ["N", 0.1667, 0.1667, 0.2394], ["N", 0.3333, 0.5, 0.2394], ["N", 0.5, 0.8333, 0.2394], ["N", 0.5, 0.3333, 0.2394], ["N", 0.6667, 0.6667, 0.2394], ["N", 0.8333, 1.0, 0.2394], ["N", 0.6667, 0.1667, 0.2394], ["N", 0.8333, 0.5, 0.2394], ["N", 0.0, 0.8333, 0.2394], ["N", 1.0, 0.3333, 0.2394], ["H", 0.3333, 1.0, 0.2615], ["H", 0.1667, 0.1667, 0.2615], ["H", 0.3333, 0.5, 0.2615], ["H", 0.5, 0.8333, 0.2615], ["H", 0.6667, 0.6667, 0.2615], ["H", 0.6667, 0.1667, 0.2615], ["H", 0.8333, 0.5, 0.2615], ["H", 0.0, 0.8333, 0.2615], ["H", 1.0, 0.3333, 0.2615], ["O", 0.8019, 0.1561, 0.7006], ["O", 0.2457, 0.4752, 0.8095], ["O", 0.5465, 0.8412, 0.6983], ["O", 0.9843, 0.4847, 0.6512], ["O", 0.7632, 0.4594, 0.8431], ["O", 0.8219, 0.7276, 0.8275], ["Ta", 0.9688, 0.8571, 0.6668], ["Ta", 0.5208, 0.412, 0.9208], ["O", 0.8479, 0.9307, 0.6855], ["Ta", 0.7636, 0.1503, 0.7752], ["O", 0.8405, 0.8112, 0.7755], ["O", 0.9916, 0.1668, 0.9129], ["Sc", 0.7993, 0.4333, 0.8854], ["O", 0.0027, 0.0635, 0.807], ["O", 0.5321, 0.4483, 0.96], ["O", 0.8243, 0.9795, 0.8546], ["O", 0.0701, 0.2349, 0.8628], ["Sc", 0.0956, 0.2729, 0.8179], ["O", 0.7647, 0.5134, 0.7872], ["Ta", 0.9076, 0.7041, 0.7894], ["O", 0.3993, 0.3119, 0.7029], ["O", 0.9837, 0.7933, 0.704], ["O", 0.1675, 0.3547, 0.6504], ["Sc", 0.4685, 0.2909, 0.7978], ["O", 0.692, 0.8468, 0.9609], ["Ta", 0.1703, 0.0361, 0.8089], ["O", 0.5274, 0.0486, 0.9597], ["O", 0.991, 0.0254, 0.9606], ["O", 0.6297, 0.8106, 0.649], ["O", 0.551, 0.997, 0.8574], ["Sc", 0.9988, 0.2437, 0.7242], ["O", 0.6939, 0.033, 0.9146], ["O", 0.8288, 0.7146, 0.6462], ["O", 0.0088, 0.5203, 0.9608], ["O", 0.3375, 0.2838, 0.9127], ["O", 0.6015, 0.7116, 0.8568], ["O", 0.1774, 0.4973, 0.904], ["O", 0.6861, 0.3945, 0.7036], ["O", 0.748, 0.0881, 0.6451], ["O", 0.1828, 0.0479, 0.7687], ["Ta", 0.5103, 0.0118, 0.8201], ["Sc", 0.5223, 0.2657, 0.6753], ["O", 0.3247, 0.8644, 0.7477], ["O", 0.442, 0.7857, 0.9004], ["O", 0.8296, 0.8949, 0.9045], ["Ta", 0.6754, 0.1858, 0.9382], ["O", 0.5285, 0.4602, 0.824], ["Sc", 0.8082, 0.9116, 0.8119], ["O", 0.1144, 0.1701, 0.7073], ["O", 0.9449, 0.3948, 0.8613], ["O", 0.0944, 0.8308, 0.807], ["O", 0.3381, 0.5642, 0.6997], ["O", 0.0937, 0.9957, 0.8515], ["Sc", 0.8302, 0.3542, 0.6827], ["Ta", 0.1435, 0.8128, 0.7233], ["O", 0.6533, 0.5127, 0.8877], ["Ta", 0.9938, 0.0359, 0.8774], ["Ta", 0.8414, 0.4037, 0.8099], ["O", 0.376, 0.8349, 0.8082], ["Sc", 0.1962, 0.7162, 0.7877], ["O", 0.1164, 0.8389, 0.6496], ["O", 0.5966, 0.0479, 0.7523], ["O", 0.9022, 0.2622, 0.8104], ["O", 0.0472, 0.0395, 0.6476], ["O", 0.2214, 0.5934, 0.7585], ["O", 0.8269, 0.3382, 0.7671], ["Sc", 0.5701, 0.4564, 0.7257], ["O", 0.9453, 0.6087, 0.904], ["Ta", 0.1768, 0.1595, 0.9384], ["O", 0.7215, 0.3274, 0.9649], ["O", 0.0387, 0.7153, 0.7571], ["O", 0.1978, 0.7107, 0.7014], ["O", 0.0111, 0.5666, 0.8066], ["O", 0.4888, 0.5057, 0.6483], ["O", 0.842, 0.6578, 0.9609], ["O", 0.8167, 0.1476, 0.961], ["O", 0.4769, 0.562, 0.9151], ["Sc", 0.3871, 0.7214, 0.7295], ["O", 0.8798, 0.1086, 0.756], ["O", 0.4731, 0.6536, 0.7576], ["O", 0.4252, 0.3952, 0.7636], ["O", 0.3395, 0.6586, 0.6491], ["O", 0.6815, 0.3159, 0.6482], ["Ta", 0.4994, 0.6463, 0.6735], ["O", 0.1801, 0.3137, 0.9587], ["Ta", 0.3115, 0.4906, 0.772], ["Ta", 0.9909, 0.6588, 0.9428], ["O", 0.6338, 0.2155, 0.8068], ["O", 0.0135, 0.408, 0.7034], ["O", 0.3707, 0.0781, 0.8158], ["O", 0.6046, 0.616, 0.7011], ["O", 0.287, 0.1253, 0.9627], ["Ta", 0.6604, 0.5855, 0.8482], ["O", 0.6065, 0.2897, 0.9136], ["O", 0.1655, 0.3203, 0.7549], ["O", 0.521, 0.1016, 0.695], ["O", 0.856, 0.3137, 0.9125], ["O", 0.2683, 0.2394, 0.8127], ["Ta", 0.8187, 0.9907, 0.9377], ["O", 0.3446, 0.6639, 0.9595], ["O", 0.2585, 0.0101, 0.7161], ["O", 0.6734, 0.9927, 0.8046], ["O", 0.3521, 0.1872, 0.6484], ["Sc", 0.1621, 0.5326, 0.6749], ["Ta", 0.718, 0.9843, 0.6801], ["Ta", 0.4516, 0.0581, 0.7323], ["O", 0.4679, 0.2073, 0.7531], ["Sc", 0.2196, 0.2306, 0.6708], ["O", 0.1079, 0.0214, 0.9086], ["Ta", 0.3553, 0.627, 0.9209], ["Sc", 0.6325, 0.8908, 0.8784], ["O", 0.1468, 0.816, 0.9584], ["Ta", 0.0145, 0.3371, 0.8912], ["Sc", 0.26, 0.2041, 0.7389]]}, "definitions": "The barrier for holes is the channel's valence edge less the insulator's, and that for electrons is the insulator's conduction edge less the channel's. By our own rule, the glass's valence edge passes over one filled level for every 20 anions, which in oxides usually puts it 0.2 to 0.7 eV under the highest, and with nitrogen can put it further. Its conduction edge passes over up to as many empty levels that are spread over fewer than ten atoms.", "run_times": ["r²SCAN and HSE06 on the channel's crystal (4 atoms): 11 s on 16 vCPUs (Intel Xeon).", "melt, quench and vibrations of the glass with PET-MAD, 6 runs (99 atoms): 2,067 to 2,148 s each on 4 vCPUs (AMD EPYC).", "r²SCAN relaxation of the glass in the DFT code, 6 runs (99 atoms): 135 to 538 s each on 16 vCPUs (AMD EPYC, Intel Xeon).", "levels of the glass in the DFT code, once with HSE06 and twice with dielectric-dependent PBE0, 6 runs (99 atoms): 218 to 419 s each on 16 vCPUs (AMD EPYC).", "melt and quench of the insulator on the channel with PET-MAD, 10 runs (282 atoms): 587 to 1,859 s each on 16 vCPUs (AMD EPYC, Intel Xeon).", "r²SCAN relaxation of the stack in the DFT code, 10 runs (372 atoms): 340 to 882 s each on 16 vCPUs (AMD EPYC, Intel Xeon)."]}